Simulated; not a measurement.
{"formula": "Ca4OCl6", "space_group": "P6_3mc", "property": "lattice thermal conductivity", "of": {"temperature_K": 600}, "method": {"name": "the phonons' Boltzmann equation with three-phonon, four-phonon and isotope scattering, and wave-like tunnelling between branches, on forces from r²SCAN", "program": "The DFT code, phono3py 4.13 and FourPhonon 1.3, with our own scripts for the force constants", "known_error": "In our tests near 300 K, some in PBEsol, crystals that were too anharmonic for this method or had imaginary modes came out at 0.3 to 4 times the measured value."}, "notes": ["The crystal is taken as perfectly ordered, and any mixing of its elements on one kind of site, as in a solid solution, would usually lower the conductivity, and greatly if their masses differ widely.", "An element's sites are numbered in the order in which the structure lists them.", "Wavevectors q are in the reciprocal axes of the conventional cell.", "The remaining notes are on the crystal's structure and ground state.", "The gap of a halide in r²SCAN is typically 25 to 35% too narrow, by our tests."], "caution": "Some of these results are doubtful; see the notes after them.", "structure": {"cell": {"a": 9.055, "c": 6.849}, "sites": [["Ca", "2b", "1/3", "2/3", 0], ["Ca", "6c", 0.1985, 0.8015, 0.4267], ["O", "2b", "1/3", "2/3", 0.3209], ["Cl", "6c", 0.1372, 0.8628, 0.0425], ["Cl", "6c", 0.4635, 0.5365, 0.7178]], "relaxed_in": "r²SCAN", "starting_structure": "a calculated one from the Materials Project"}, "values": {"conductivity_W_per_m_K": null}, "ground_state": {"method": "r²SCAN", "program": "dft", "energy_above_hull_meV_per_atom": 0, "magnetic_order": "none"}, "notes_on_the_results": {"notes": ["The conductivity isn't settled, since at 600 K the calculated widths of its phonons are on average 11.7% of their frequencies, and we trust this perturbation theory only up to 8%. Without four-phonon scattering, whose calculated rates are unsure once they are so high, the mean width would be 6.8%. The fitted force constants give no imaginary phonon.", "The solution itself came to 0.74 W/(m K), as a mean over directions. That and the figures below may be far off, and count as no values. In our tests, crystals that were too anharmonic mostly came out at 0.4 to 0.9 times their measured conductivities, but CuI at 4 times. The force constants were fitted to the forces in 64 randomly displaced supercells, with Born charges found by perturbation theory with r²SCAN.", "By direction, the solution came to 0.71 W/(m K) in the plane of a and b, and 0.80 along c.", "The heat capacity is 1.84 MJ/(m³ K). In displacements as large as classical thermal motion's, the cubic forces are 27% of the harmonic ones. The strongest bonds set that figure, which says little of a loosely held atom. Over all the modes, most of which carry little heat, the phonons' widths are on average 11.7% of their frequencies, and would be 6.8% without four-phonon scattering. Four-phonon collisions make 25% of the scattering of those that carry the heat.", "Half of the heat is carried by phonons below 42 cm⁻¹, and nine tenths below 208, in a spectrum that reaches 475 and whose widest gap runs from 314 to 405. Half is carried by free paths of over 3.7 nm, in modes that hold 0.57% of the heat capacity. Half is carried by phonons that are faster than 2.4 km/s, and half by those that live longer than 1.2 ps. These medians follow whichever modes still carry the heat, so more scattering can raise them.", "By frequency, in steps of 50 cm⁻¹ from zero, the shares of the heat are 55, 20, 8, 6, 4, 1, 0, 0 and 4%, with 1% above 450. By branch, counted from the lowest at each wavevector, the first 6 carry 18, 24, 29, 1, 0 and 1%, and the other 60 together 27%.", "These are the 8 modes with the largest shares of the heat on this mesh of 441 wavevectors, each with its number of equivalent wavevectors, its frequency, speed and lifetime, and their joint share: branch 3 at q = (1/7, 0, 1/9), ×12, 40 cm⁻¹, 4.7 km/s, 2.8 ps, 8.0%; branch 3 at q = (1/7, 0, 0), ×6, 31 cm⁻¹, 5.0 km/s, 3.0 ps, 5.8%; branch 3 at q = (0, 0, 1/9), ×2, 29 cm⁻¹, 5.3 km/s, 7.0 ps, 5.0%; branch 2 at q = (1/7, 0, 1/9), ×12, 24 cm⁻¹, 2.9 km/s, 4.1 ps, 4.4%; branch 1 at q = (1/7, 0, 0), ×6, 15 cm⁻¹, 2.5 km/s, 6.8 ps, 3.3%; branch 1 at q = (1/7, 0, 1/9), ×12, 20 cm⁻¹, 2.4 km/s, 3.4 ps, 2.7%; branch 2 at q = (1/7, 0, 0), ×6, 15 cm⁻¹, 2.5 km/s, 4.5 ps, 2.2%; branch 3 at q = (1/7, 1/7, 1/9), ×12, 56 cm⁻¹, 4.0 km/s, 1.2 ps, 2.1%. The modes nearest Γ also stand for the longer waves that the mesh misses, so their shares, and those of the lowest frequencies, depend on the mesh. The four-phonon rates are sampled at random, so the lifetime and share of a mode that is scattered mostly that way can be far off.", "It would be 15% higher without four-phonon scattering, the same with one isotope of each element, and the same by relaxation times, which treat every collision as resisting the flow. Tunnelling between modes gives 63% of it, or 0.47 W/(m K), which is left out of the shares of the heat above. Our own correction for the longest sound waves, which phono3py's mesh samples poorly, gives 5% of the conductivity. In grains of 100 nm, whose walls scatter every phonon, it is 0.72 W/(m K), or 97% as much. That includes 0.47 W/(m K) of tunnelling, which was calculated again with the walls' scattering added to the modes' widths. Of the heat in those grains, tunnelling aside, half is carried below 46 cm⁻¹ and nine tenths below 215, and the lowest three branches carry 68%. With tunnelling, the conductivity within such a grain is 0.69 W/(m K) along a, 0.69 along b and 0.76 along c. Tunnelling isn't calculated again for the mean values without four-phonon scattering and with one isotope of each element, but is held at 0.47 W/(m K).", "By the fitted force constants, the lowest optical mode at Γ is 71 cm⁻¹, with 64% of its kinetic energy on Ca (51% on Ca1 and 12% on Ca2) and 36% on Cl (33% on Cl2); and the lowest mode of the waves that double the cell, at M, is 43 cm⁻¹, moving the atoms mostly perpendicular to c, with 51% of its kinetic energy on Ca (30% on Ca2 and 21% on Ca1) and 44% on Cl (31% on Cl2 and 14% on Cl1). A mode can be low because its atoms are heavy, so these shares needn't show which atom is held most loosely.", "At 600 K its phonons are strongly damped. Heat then also shifts their frequencies, which is left out, and can change the value by a third or more.", "A separate calculation of its harmonic spectrum, by frozen waves, found no imaginary mode at its own wavevectors."]}, "run_times": {"this_property": ["Drawing of randomly displaced supercells: 2 s on 4 vCPUs (AMD EPYC).", "r²SCAN single point, 68 runs: from 8 s (66 atoms, 4 k-points) to 31 s (110 atoms, 4 k-points) on 16 vCPUs (AMD EPYC), summing to 20 min.", "r²SCAN DFPT permittivity and Born charges with their ground state (22 atoms, 36 k-points, further k-points of its own for the field's response): 19 s on 16 vCPUs (AMD EPYC).", "phono3py and FourPhonon, phonon Boltzmann transport with three-phonon scattering and randomly sampled four-phonon processes, after a fit of force constants to given forces (22 atoms, 441 three-phonon q-points): 3.4 min on 16 vCPUs (AMD EPYC).", "Together these used 6.2 vCPU-hours."]}}